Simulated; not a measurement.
{"formula": "Pd6SnBi", "space_group": "P4/mmm", "property": "optical response and colour of a metal", "method": {"name": "r²SCAN", "program": "dft", "known_error": "In our tests on 21 metals, its reflectance near 633 nm missed the measured one by 4 percentage points in the median, but by 19 to 28 in copper, TiN and AuAl₂, and in an earlier test by 38 in VN."}, "notes": ["The spectrum is that of independent particles, without local fields or spin–orbit coupling. The free electrons' damping isn't calculated, but taken as 0.1 eV. The transitions between bands are smeared by 0.1 eV, and their lifetimes, which would smooth peaks and dips, are left out.", "A reflectance is a flat surface's at normal incidence, and the colour is that of its mirror reflection in daylight. They and ε are means over polarisations. The film is free-standing and has that mean ε, and the sunlight is AM1.5G. The sphere is far smaller than the wavelength, and a value for a range is a mean over photon energy.", "The lowest plasmon is taken as the first energy at which ε₁ rises through zero with an ε₂ under 2, or under 5 if that zero is sharp. The strongest peak of energy loss can lie far higher. Over 8 eV ε₁ often grazes zero, so the plasmon can be many eV wide, and another zero could have counted. Its energy hasn't been tested against measurement."], "values": {"unscreened_plasma_energy_of_free_electrons_eV": 3.57, "least_unscreened_plasma_energy_over_polarisations_eV": 3.46, "polarisation_of_plasmon_and_onset": "none, as they are those of the mean ε", "lowest_plasmon_eV": 20.61, "interband_onset_eV": null, "reflectance_percent": {"450 nm": 64, "550 nm": 66, "633 nm": 67, "650 nm": 67}, "permittivity_at_633_nm": {"ε1": -8.8, "ε2": 37}, "interband_ε2": {"0.5 eV": 38, "0.75 eV": 27, "1 eV": 34, "1.25 eV": 47, "1.5 eV": 39, "2 eV": 34, "3 eV": 12, "5 eV": 6.9}, "plasmonic_quality_−ε1/ε2_at_633_nm": 0.24, "colour_CIELAB": {"L*": 85, "a*": 1, "b*": 1, "C*": 2}, "sunlight_absorbed_by_an_opaque_piece_percent": 37, "daylight_through_a_10_nm_film_percent": 15, "width_of_hyperbolic_range_eV": 0.0, "absorption_of_a_small_sphere_in_water_um2_per_um3": {"400 to 700 nm": 12, "700 to 1350 nm": 3.1}, "mean_interband_ε2_from_800_to_2500_nm": 36}, "structure": {"cell": {"a": 4.058, "c": 8.083}, "sites": [["Pd", "1a", 0, 0, 0], ["Pd", "1b", 0, 0, 0.5], ["Pd", "4i", 0, 0.5, 0.241], ["Sn", "1c", 0.5, 0.5, 0], ["Bi", "1d", 0.5, 0.5, 0.5]], "relaxed_in": "r²SCAN", "starting_structure": "a calculated one, made by putting other elements into a structure from the Materials Project or the Crystallography Open Database and relaxing it with the learned potential PET-OMat"}, "ground_state": {"method": "r²SCAN", "program": "dft", "energy_above_hull_meV_per_atom": 10, "magnetic_order": "none"}, "notes_on_the_results": {"notes": ["The free electrons' plasma energy is 3.57 eV (3.6 across c and 3.5 along c). The mean ε₁ first rises through zero at 0.67 eV, but with an ε₂ of 33 that is too damped to count as a plasmon. The lowest zero that is sharp, or has little loss, is the plasmon at 20.61 eV.", "Up to 8 eV, the mean ε₂ of the transitions between bands has a local peak of 48 at 1.3 eV. It is already over 1 at 0.3 eV, the lowest energy that is looked at, so no onset is given. A clear window, in which it stays under 1 just above the plasmon, is looked for only where the plasmon lies under 5 eV.", "The absorption of a small sphere of it in water has no strong, clear peak between 0.5 and 5 eV, but rises to 69 μm² per μm³ by 5 eV. The sphere's plasmon needs ε₁ near −3.5 and a small ε₂.", "From 4.51 eV to 4.70 eV, ε₁ is negative for one polarisation and positive for another. But to count as hyperbolic it has to be larger in size than ε₂ in both, and no such range is 0.05 eV wide. Within that stretch it comes nearest at 4.62 eV, where ε is −0.30 + 7.3i across c and 0.27 + 7.0i along c."]}, "run_times": {"this_property": ["r²SCAN single point with independent-particle optics (8 atoms, 432 k-points, 142 bands, k·p interpolation between the k-points): 1.9 min on 4 vCPUs (AMD EPYC)."]}}